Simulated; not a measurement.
{"formula": "La3BO3N2", "space_group": "Pnma", "property": "phonon spectrum", "method": {"name": "harmonic phonons by finite displacements in r²SCAN", "program": "The DFT code for the forces and phonopy 4.13 for the interpolation, with our own scripts for the force constants and sums", "known_error": "In our tests of r²SCAN on insulators without moments, the highest optical frequency at Γ, without any longitudinal shift, was typically 1.3% from the measured one (91 crystals) and the entropy at 298 K 1.2% (62), with nine in ten within about 6 and 4%, but one soft polar mode was 30% too low."}, "notes": ["The force constants are from frozen waves at 8 distinct wavevectors, on a superlattice that is at least 7 Å across.", "The LO–TO splitting is from Born charges and ε∞ found by perturbation theory with r²SCAN.", "The optical frequencies at Γ are without the shift of the longitudinal modes.", "On a superlattice under 10 Å across the displacements may be off by 5% or more, since it has few of the long waves on which they rest.", "The sums over the modes are given whether or not the crystal survives to each temperature, and leave out anharmonicity and thermal expansion.", "An instability between the calculated wavevectors could be missed, as could a weak one to a uniform strain.", "The Debye temperature is that of a Debye spectrum with the same mean frequency, and can lie far from the usual one, which rests on the sound waves.", "The dispersion's lines are in the reciprocal axes of the conventional cell, and run from Γ up to the wave that doubles the primitive cell. A point with * is interpolated, which is least sure for the lowest branches, and can make a real mode imaginary. At ζ = 0 the longitudinal modes have their shift for that direction. On a superlattice under 10 Å across, a low mode with * can be off by half or more, as one was in our test of HfVGe. Only the lowest and the highest modes are listed, and … stands for the rest.", "Wavevectors q are in the reciprocal axes of the conventional cell.", "The remaining notes are on the crystal's structure and ground state.", "The gap in r²SCAN is typically 20 to 30% too narrow, by our tests."], "values": {"has_imaginary_modes": false, "highest_frequency_cm-1": 1192, "optical_frequencies_at_gamma_cm-1": [54, 63, 66, 74, 77, 79, 79, 83, 83, 88, 89, 91, 92, 97, 97, 98, 102, 104, 110, 116, 125, 136, 142, 147, 149, 149, 151, 151, 159, 162, 164, 166, 182, 183, 184, 190, 191, 193, 195, 198, 199, 205, 207, 211, 215, 221, 222, 233, 240, 241, 244, 246, 250, 253, 257, 259, 266, 267, 275, 281, 289, 295, 299, 299, 338, 348, 358, 368, 387, 394, 394, 395, 396, 409, 414, 432, 448, 460, 482, 489, 496, 581, 582, 600, 601, 607, 614, 616, 617, 769, 769, 770, 770, 873, 874, 876, 877, 1056, 1069, 1074, 1106, 1126, 1127, 1179, 1189], "highest_longitudinal_frequency_at_gamma_cm-1": 1192, "frequencies_at_zone_boundary_cm-1": {"q = (1/2, 0, 0)": [33, 33, 44, 44, 67, 67, 70, 70, 75, 75, 85, 85, 86, 86, 93, 93, 94, 94, 99, 99, 101, 101, 118, 118, 136, 136, 150, 150, 151, 151, 162, 162, 166, 166, 177, 177, 185, 185, 187, 187, 192, 192, 200, 200, 211, 211, 217, 217, 221, 221, 239, 239, 241, 241, 246, 246, 258, 258, 270, 270, 282, 282, 284, 284, 300, 300, 340, 340, 358, 358, 377, 377, 394, 394, 395, 395, 420, 420, 468, 468, 477, 477, 495, 495, 582, 582, 598, 598, 610, 610, 619, 619, 769, 769, 770, 770, 874, 874, 877, 877, 1071, 1071, 1102, 1102, 1126, 1126, 1185, 1185], "q = (0, 0, 1/2)": [41, 41, 50, 50, 62, 62, 75, 75, 77, 77, 83, 83, 90, 90, 94, 94, 96, 96, 101, 101, 109, 109, 118, 118, 133, 133, 142, 142, 150, 150, 150, 150, 163, 163, 172, 172, 184, 184, 193, 193, 197, 197, 202, 202, 214, 214, 215, 215, 221, 221, 240, 240, 243, 243, 251, 251, 254, 254, 266, 266, 282, 282, 284, 284, 300, 300, 337, 337, 350, 350, 394, 394, 396, 396, 407, 407, 422, 422, 438, 438, 472, 472, 503, 503, 595, 595, 600, 600, 605, 605, 609, 609, 769, 769, 770, 770, 874, 874, 876, 876, 1058, 1058, 1092, 1092, 1159, 1159, 1191, 1191], "q = (1/2, 0, 1/2)": [49, 49, 50, 50, 51, 51, 65, 65, 79, 79, 82, 82, 97, 97, 98, 98, 101, 101, 104, 104, 114, 114, 116, 116, 122, 122, 132, 132, 150, 150, 157, 157, 162, 162, 180, 180, 186, 186, 193, 193, 195, 195, 200, 200, 211, 211, 215, 215, 225, 225, 232, 232, 243, 243, 245, 245, 260, 260, 271, 271, 282, 282, 283, 283, 299, 299, 328, 328, 360, 360, 394, 394, 395, 395, 396, 396, 411, 411, 461, 461, 475, 475, 497, 497, 594, 594, 595, 595, 606, 606, 612, 612, 769, 769, 770, 770, 874, 874, 876, 876, 1063, 1063, 1088, 1088, 1171, 1171, 1174, 1174], "q = (0, 1/2, 1/2)": [92, 92, 93, 93, 95, 95, 100, 100, 100, 100, 102, 102, 108, 108, 112, 112, 130, 130, 131, 131, 138, 138, 144, 144, 151, 151, 162, 162, 169, 169, 172, 172, 182, 182, 187, 187, 190, 190, 198, 198, 205, 205, 206, 206, 217, 217, 218, 218, 243, 243, 251, 251, 256, 256, 260, 260, 280, 280, 288, 288, 299, 299, 303, 303, 306, 306, 334, 334, 346, 346, 346, 346, 387, 387, 420, 420, 445, 445, 458, 458, 488, 488, 491, 491, 571, 571, 573, 573, 580, 580, 581, 581, 774, 774, 774, 774, 866, 866, 869, 869, 1051, 1051, 1057, 1057, 1129, 1129, 1130, 1130], "q = (0, 1/2, 0)": [93, 93, 95, 95, 96, 96, 99, 99, 101, 101, 104, 104, 106, 106, 106, 106, 127, 127, 131, 131, 136, 136, 142, 142, 151, 151, 162, 162, 175, 175, 179, 179, 185, 185, 187, 187, 192, 192, 198, 198, 202, 202, 210, 210, 211, 211, 216, 216, 244, 244, 247, 247, 250, 250, 260, 260, 281, 281, 288, 288, 290, 290, 302, 302, 309, 309, 340, 340, 350, 350, 350, 350, 390, 390, 414, 414, 441, 441, 463, 463, 487, 487, 491, 491, 571, 571, 573, 573, 579, 579, 581, 581, 774, 774, 774, 774, 866, 866, 869, 869, 1051, 1051, 1057, 1057, 1129, 1129, 1130, 1130], "q = (1/2, 1/2, 1/2)": [94, 94, 94, 94, 97, 97, 97, 97, 101, 101, 101, 101, 108, 108, 108, 108, 132, 132, 132, 132, 145, 145, 145, 145, 152, 152, 152, 152, 172, 172, 172, 172, 184, 184, 184, 184, 190, 190, 190, 190, 210, 210, 210, 210, 217, 217, 217, 217, 247, 247, 247, 247, 258, 258, 258, 258, 284, 284, 284, 284, 298, 298, 298, 298, 321, 321, 321, 321, 346, 346, 346, 346, 402, 402, 402, 402, 454, 454, 454, 454, 489, 489, 489, 489, 572, 572, 572, 572, 580, 580, 580, 580, 774, 774, 774, 774, 868, 868, 868, 868, 1054, 1054, 1054, 1054, 1130, 1130, 1130, 1130], "q = (1/2, 1/2, 0)": [94, 94, 94, 94, 98, 98, 98, 98, 102, 102, 102, 102, 107, 107, 107, 107, 126, 126, 126, 126, 146, 146, 146, 146, 151, 151, 151, 151, 179, 179, 179, 179, 183, 183, 183, 183, 194, 194, 194, 194, 207, 207, 207, 207, 214, 214, 214, 214, 246, 246, 246, 246, 256, 256, 256, 256, 281, 281, 281, 281, 297, 297, 297, 297, 323, 323, 323, 323, 350, 350, 350, 350, 403, 403, 403, 403, 453, 453, 453, 453, 489, 489, 489, 489, 572, 572, 572, 572, 580, 580, 580, 580, 774, 774, 774, 774, 868, 868, 868, 868, 1054, 1054, 1054, 1054, 1130, 1130, 1130, 1130]}, "dispersion_cm-1": {"(ζ, 0, 0)": {"ζ = 0": [0, 0, 0, 54, 63, 66, 74, 77, 79, 79, 83, 83, 88, 89, 91, 92, 97, 97, "…", 1106, 1126, 1127, 1179, 1192], "ζ = 1/4*": [17, 22, 36, 47, 63, 64, 70, 72, 77, 84, 84, 85, 88, 90, 91, "…", 1105, 1126, 1127, 1180, 1189], "ζ = 1/2": [33, 33, 44, 44, 67, 67, 70, 70, 75, 75, 85, 85, 86, 86, 93, 93, 94, 94, 99, 99, 101, 101, 118, 118, 136, 136, 150, 150, 151, 151, "…", 877, 877, 1071, 1071, 1102, 1102, 1126, 1126, 1185, 1185]}, "(0, ζ, 0)": {"ζ = 0": [0, 0, 0, 54, 63, 66, 74, 77, 79, 79, 83, 85, 88, 89, 91, 92, 97, 97, "…", 1106, 1126, 1127, 1179, 1189], "ζ = 1/4*": [60, 61, 80, 82, 82, 82, 86, 94, 95, 97, 97, 106, 106, 110, 113, "…", 1076, 1124, 1125, 1154, 1158], "ζ = 1/2": [93, 93, 95, 95, 96, 96, 99, 99, 101, 101, 104, 104, 106, 106, 106, 106, 127, 127, 131, 131, 136, 136, 142, 142, 151, 151, 162, 162, 175, 175, "…", 869, 869, 1051, 1051, 1057, 1057, 1129, 1129, 1130, 1130]}, "(0, 0, ζ)": {"ζ = 0": [0, 0, 0, 54, 63, 66, 74, 77, 79, 79, 83, 83, 88, 89, 91, 93, 97, 97, "…", 1106, 1127, 1179, 1189, 1192], "ζ = 1/4*": [22, 25, 42, 56, 56, 69, 69, 71, 79, 81, 81, 83, 86, 90, 91, "…", 1101, 1138, 1174, 1190, 1192], "ζ = 1/2": [41, 41, 50, 50, 62, 62, 75, 75, 77, 77, 83, 83, 90, 90, 94, 94, 96, 96, 101, 101, 109, 109, 118, 118, 133, 133, 142, 142, 150, 150, "…", 876, 876, 1058, 1058, 1092, 1092, 1159, 1159, 1191, 1191]}}, "density_of_states": {"bin_width_cm-1": 100, "percent_of_modes": [11, 27, 21, 9, 10, 6, 1, 4, 4, 0, 4, 4]}, "mean_frequency_cm-1": 363, "mean_frequency_by_element_cm-1": {"La": 137, "B": 821, "O": 358, "N": 480}, "debye_temperature_of_the_mean_frequency_K": 696, "widest_gap_cm-1": 170, "branch_groups": [{"branches": 84, "range_cm-1": [0, 506], "kinetic_energy_percent": {"La": 43, "O": 38, "N": 17}}, {"branches": 8, "range_cm-1": [571, 619], "kinetic_energy_percent": {"N": 62, "O": 30}}, {"branches": 4, "range_cm-1": [769, 775], "kinetic_energy_percent": {"B": 83, "N": 13}}, {"branches": 4, "range_cm-1": [866, 880], "kinetic_energy_percent": {"N": 61, "O": 34}}, {"branches": 4, "range_cm-1": [1050, 1106], "kinetic_energy_percent": {"B": 68, "N": 23}}, {"branches": 4, "range_cm-1": [1124, 1192], "kinetic_energy_percent": {"B": 69, "N": 30}}], "zero_point_energy_meV_per_atom": 67.5, "vibrational_free_energy_meV_per_atom": {"50 K": 67, "100 K": 65, "200 K": 54, "298 K": 35, "600 K": -60, "1000 K": -240}, "vibrational_entropy_J_per_K_mol_atoms": {"50 K": 1.7, "100 K": 6.3, "200 K": 15.2, "298 K": 22.3, "600 K": 37.0, "1000 K": 49.1}, "isochoric_heat_capacity_J_per_K_mol_atoms": {"50 K": 3.9, "100 K": 9.7, "200 K": 16.0, "298 K": 19.1, "600 K": 22.8, "1000 K": 24.1}, "isochoric_specific_heat_at_298_K_J_per_g_K": 0.341, "mean_on_site_force_constant_N_per_m": {"La": 191, "B": 493, "O": 152, "N": 259}, "rms_displacement_along_one_axis_at_298_K_Å": {"La": 0.07, "B": 0.071, "O": 0.094, "N": 0.086}, "rms_displacement_along_one_axis_at_0_K_Å": {"La": 0.033, "B": 0.052, "O": 0.062, "N": 0.06}, "rms_displacement_by_axis_at_298_K_Å": {"La": {"a": 0.071, "b": 0.069, "c": 0.07}, "B": {"a": 0.072, "b": 0.071, "c": 0.071}, "O": {"a": 0.085, "b": 0.104, "c": 0.091}, "N": {"a": 0.086, "b": 0.097, "c": 0.073}}}, "structure": {"cell": {"a": 12.721, "b": 3.706, "c": 11.029}, "sites": [["La", "4c", 0.1146, 0.25, 0.1101], ["La", "4c", 0.1275, 0.25, 0.7253], ["La", "4c", 0.3844, 0.25, 0.9172], ["B", "4c", 0.2902, 0.25, 0.4181], ["O", "4c", 0.4032, 0.25, 0.4211], ["O", "4c", 0.4464, 0.25, 0.7102], ["O", "4c", 0.4668, 0.25, 0.1102], ["N", "4c", 0.2329, 0.25, 0.5319], ["N", "4c", 0.2384, 0.25, 0.3002]], "relaxed_in": "r²SCAN", "starting_structure": "a calculated one from the Materials Project"}, "ground_state": {"method": "r²SCAN", "program": "dft", "energy_above_hull_meV_per_atom": 7, "magnetic_order": "none"}, "notes_on_the_results": {"notes": ["The zone's boundary is listed only where a wave doubles the cell. The softest mode there has 85% of its kinetic energy on La, and moves the atoms mostly along b."]}, "run_times": {"this_property": ["r²SCAN single point, 149 runs: from 20 s (36 atoms, 48 k-points) to 78 s (72 atoms, 24 k-points) on 16 vCPUs (AMD EPYC), summing to 2.1 h.", "r²SCAN DFPT permittivity and Born charges with their ground state (36 atoms, 60 k-points, further k-points of its own for the field's response): 4.1 min on 16 vCPUs (AMD EPYC).", "phonopy, phonon spectrum and thermal properties from given force constants (36 atoms): 6 s on 4 vCPUs (AMD EPYC).", "phonopy, phonon density of states from given force constants (36 atoms): 3 s on 4 vCPUs (AMD EPYC).", "phonopy, phonon dispersion from given force constants (36 atoms): 2 s on 4 vCPUs (AMD EPYC).", "Together these used 35 vCPU-hours."]}}